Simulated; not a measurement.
{"formula": "BaCaCu2Zn2", "space_group": "P-3m1", "property": "orbital make-up of the electronic states", "method": {"name": "r²SCAN, with Löwdin's projections of the states", "program": "our DFT code", "known_error": "In our tests on 61 crystals, our DFT code and VASP agreed within 0.05 eV on a centre and 1 point on a share nine times in ten, but another choice of orbitals often changes a share by 10 to 60% of itself, and typically moves a centre by 0.1 eV, or by 0.3 for an early metal's d and 0.7 for a metal's p."}, "notes": ["Our DFT code projects the states on free atoms' orbitals, made orthogonal by Löwdin's method, and our own script averages over energy, so counts and shares are approximate.", "A shell's centre is the mean energy of the middle 80% of its filled states, over all its element's atoms, and its marks are the means around their 10% and 90% points. Its count includes its share of the bonds, so a formally empty shell has one too.", "In our tests against measurement (in arXiv:1505.05245 and arXiv:2007.11150), r²SCAN put the d states of Zn and Cd 1.6 to 3.2 eV too high.", "Energies are from the Fermi level, and states are counted down to −12 eV, or −17 for Ba 5p and Zn 3d. A shell may have gaps between its marks, so its centre is a mean and needn't be a level. Weight in a distant band can pull a mark far out, and the centre too.", "Densities of states are of both spins, and are converged to about 5%, except beside narrow peaks and in dips. Those at the Fermi level are averaged over about 0.1 eV, so beside a steep edge they take in its tail.", "The empty d shells of Ba and Ca are projected on for the shares, and not for the counts.", "The d shells of Ba and Ca are wide enough to take in part of the neighbours' states, so their weight at the Fermi level can be too high.", "These states are calculated without spin–orbit coupling, which would split Ba 5p."], "caution": "Some of these results are doubtful; see the notes after them.", "values": {"filled_shells": {"Ba 5p": {"electrons_per_atom": 6.0, "centre_eV": -14.03, "lower_mark_eV": -14.3, "upper_mark_eV": -13.9}, "Cu 3d": {"electrons_per_atom": 9.9, "centre_eV": -2.94, "lower_mark_eV": -3.3, "upper_mark_eV": -2.7}, "Zn 3d": {"electrons_per_atom": 10.0, "centre_eV": -7.42, "lower_mark_eV": -7.5, "upper_mark_eV": -7.4}}, "states_at_the_fermi_level_per_eV_per_atom": 0.53, "mean_states_per_eV_per_atom_in_ranges_from_the_fermi_level": {"−1.5 to 0 eV": 0.38, "−0.3 to 0 eV": 0.56, "0 to 0.3 eV": 0.68, "0 to 1.5 eV": 0.63}, "shares_at_the_fermi_level_percent": {"Ba 5d": 27, "Ca 3d": 15, "Cu 3d": 4, "the rest": 54}, "states_at_the_fermi_level_per_eV_per_atom_of_its_element": {"Ba 5d": 0.87, "Ca 3d": 0.46, "Cu 3d": 0.056, "Zn 3d": 0.005}}, "structure": {"cell": {"a": 4.417, "c": 8.209}, "sites": [["Ba", "1a", 0, 0, 0], ["Ca", "1b", 0, 0, 0.5], ["Cu", "2d", "1/3", "2/3", 0.297], ["Zn", "2d", "1/3", "2/3", 0.7045]], "relaxed_in": "r²SCAN", "starting_structure": "a calculated one from the Alexandria database"}, "ground_state": {"method": "r²SCAN", "program": "our DFT code", "energy_above_hull_meV_per_atom": 54, "magnetic_order": "none"}, "notes_on_the_results": {"notes": ["Within 1.5 eV of the Fermi level the density of states, per eV and atom and averaged over about 0.1 eV, is highest (0.85) at +0.30 eV. It stays above half of that from −0.42 to +1.18 eV. Within 1.5 eV of the Fermi level it is lowest (0.25) at +1.40 eV.", "The rest of the states lies in shells that aren't named, such as most elements' outer s, or in no orbital, as between the atoms. At the Fermi level it is so large that the named shells are a poor description. Most metals' empty p shells aren't projected on, so their neighbours' counts and shares take in part of that weight."]}, "run_times": {"this_property": ["Our DFT code, r²SCAN single point with density of states, 2 runs (6 atoms, 405 k-points, 2,312-point k-mesh for the density of states): 12 s each on 16 vCPUs (AMD EPYC).", "Of these, the runs added for the analysis of the shells (methods run: r²SCAN) used 3.2 vCPU-minutes.", "Of these, the runs added for the analysis of the Fermi level (methods run: r²SCAN) used 3.2 vCPU-minutes.", "A calculation may also rest on runs that weren't added for it."]}}